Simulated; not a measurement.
{"formula": "Y3TaPd12", "space_group": "P4/mmm", "property": "plasma frequency and Fermi velocity", "method": {"name": "r²SCAN", "program": "The DFT code and BoltzTraP2 26.3.1", "known_error": "In our tests on 28 metals, its plasma frequencies missed the measured ones by 13% in the median and were mostly too high, most of all in the magnets Fe and FeSn, at 1.7 and 2.6 times the measured."}, "notes": ["BoltzTraP2 interpolated the bands from 540 irreducible k-points. The sums over the Fermi surface are at 300 K, without spin–orbit coupling. The plasma frequency is Drude's, unscreened. All electrons are taken to have one mean free path λ, which isn't calculated. Correlations that make electrons heavier are left out."], "structure": {"cell": {"a": 4.046, "c": 16.252}, "sites": [["Y", "1a", 0, 0, 0], ["Y", "2g", 0, 0, 0.2514], ["Ta", "1b", 0, 0, 0.5], ["Pd", "1c", 0.5, 0.5, 0], ["Pd", "1d", 0.5, 0.5, 0.5], ["Pd", "2h", 0.5, 0.5, 0.258], ["Pd", "4i", 0, 0.5, 0.1281], ["Pd", "4i", 0, 0.5, 0.3867]], "relaxed_in": "r²SCAN", "starting_structure": "a calculated one from the Alexandria database"}, "values": {"plasma_frequency_eV": 3.45, "rms_fermi_velocity_1e5_m_per_s": 6.63, "resistivity_times_mean_free_path_1e-16_ohm_m2": 28.8, "lowest_plasma_frequency_eV": 3.43, "highest_plasma_frequency_eV": 3.48, "resistivity_times_mean_free_path_along_best_axis_1e-16_ohm_m2": 27.0, "resistivity_times_mean_free_path_along_worst_axis_1e-16_ohm_m2": 33.4}, "ground_state": {"method": "r²SCAN", "program": "dft", "energy_above_hull_meV_per_atom": 0, "magnetic_order": "none"}, "notes_on_the_results": {"notes": ["The plasma frequency is 3.43 eV in the ab plane and 3.48 along c, with a root mean square of 3.45. On their own k-mesh, these sums have 0.17 states per eV and atom at the Fermi level.", "The resistivity times λ is 27.0 × 10⁻¹⁶ Ω m² in the ab plane and 33.4 along c, with a harmonic mean of 28.8."]}, "run_times": {"this_property": ["r²SCAN single point with band energies, 7 runs (16 atoms, 196 k-points): from 12 s (bands at 40 k-points) to 72 s (bands at 320 k-points) on 16 vCPUs (AMD EPYC), summing to 3.8 min.", "BoltzTraP2, band interpolation and Boltzmann transport, 4 runs (16 atoms, 7 bands): from 6 s (40 irreducible k-points) to 10 s (540 irreducible k-points) on 4 vCPUs (AMD EPYC), summing to 30 s.", "Together these used 63 vCPU-minutes."]}}